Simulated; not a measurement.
{"formula": "Ba2RhAuGe", "space_group": "P4/nmm", "property": "Bader charges", "method": {"name": "r²SCAN, with Bader's analysis of the density", "program": "our DFT code", "known_error": "In our tests on over 100 crystals, our DFT code's and VASP's mean charges of an element differed by 0.01 e in the median, and by about 0.3 e at most, in perchlorates, where our DFT code's match a calculation with all the electrons."}, "notes": ["Sites are numbered by element in the order of the structure's list, and are given only where an element's atoms differ by 0.05 e or more.", "A Bader charge is not an oxidation state: in a salt it's usually smaller, and in an alloy it also counts how the atoms share the space.", "Our own script averages the atoms' charges, and gives any maximum of the density on a bond between two like atoms of a non-metal or metalloid to those atoms.", "Electrons between the atoms, as in an electride, count as an atom's unless the density has a maximum there.", "The values leave out spin–orbit coupling."], "values": {"mean_charges_e": {"Ba": 1.19, "Rh": -0.61, "Au": -1.41, "Ge": -0.36}, "charges_of_unlike_sites_e": {"Ba1": 1.24, "Ba2": 1.14}, "mean_basin_volumes_Å3": {"Ba": 31.7, "Rh": 20.7, "Au": 44.5, "Ge": 27.4}}, "structure": {"origin_choice": 2, "cell": {"a": 4.404, "c": 16.1}, "sites": [["Ba", "2c", 0.25, 0.25, 0.1681], ["Ba", "2c", 0.25, 0.25, 0.5937], ["Rh", "2a", 0.75, 0.25, 0], ["Au", "2c", 0.25, 0.25, 0.3812], ["Ge", "2c", 0.25, 0.25, 0.9265]], "relaxed_in": "r²SCAN", "starting_structure": "a calculated one from the Alexandria database"}, "ground_state": {"method": "r²SCAN", "program": "our DFT code", "energy_above_hull_meV_per_atom": 64, "magnetic_order": "none"}, "run_times": {"this_property": ["Our DFT code, r²SCAN single point with Bader charges (10 atoms, 363 k-points): 56 s on 4 vCPUs (Intel Xeon)."]}}